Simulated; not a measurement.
{"formula": "Bi3B7O12", "space_group": "P-1", "property": "refractive index and optical absorption", "method": {"name": "r²SCAN by independent particles, moved to HSE06's gap, without excitons, local fields, phonons or spin–orbit coupling", "program": "dft", "known_error": "In our test on PbTe, whose gap spin–orbit coupling nearly closes, this method falsely made it a solar cell of 28% efficiency."}, "notes": ["If p, d or f levels of Bi form a band edge, spin–orbit coupling mixes them, which can brighten a weak or forbidden transition, though not one that parity forbids, and can shrink the spread between polarisations.", "The onsets share the error of HSE06's gap. In our tests on 56 compounds of Tl, Pb or Bi, HSE06 without spin–orbit coupling missed the measured gap by 0.5 eV on average, and was usually too wide.", "Coordinates of k are in the reciprocal axes of the conventional cell.", "The remaining notes are on the crystal's structure and ground state.", "The ground state's band edges weren't searched for again with spin–orbit coupling, so its gap with that may be too wide. The ground state's two gaps alone don't show whether spin–orbit coupling has inverted the bands.", "With spin–orbit coupling a gap in r²SCAN is usually too narrow, unless the bands are inverted, so it needn't be nearer the real one than the gap without."], "caution": "Some of these results are doubtful; see the notes after them.", "structure": {"cell": {"a": 6.963, "b": 9.185, "c": 9.369, "alpha": 96.54, "beta": 104.03, "gamma": 98.04}, "sites": [["Bi", "2i", 0.0163, 0.3427, 0.0107], ["Bi", "2i", 0.1311, 0.053, 0.1821], ["Bi", "2i", 0.3312, 0.7827, 0.2559], ["B", "2i", 0.1377, 0.7134, 0.5123], ["B", "2i", 0.1441, 0.2498, 0.7], ["B", "2i", 0.206, 0.3106, 0.4651], ["B", "2i", 0.2952, 0.5267, 0.7993], ["B", "2i", 0.3176, 0.0646, 0.8604], ["B", "2i", 0.4114, 0.8033, 0.9001], ["B", "2i", 0.4932, 0.6767, 0.6711], ["O", "2i", 0.0064, 0.3365, 0.4182], ["O", "2i", 0.0714, 0.7621, 0.3757], ["O", "2i", 0.1583, 0.1182, 0.7757], ["O", "2i", 0.1986, 0.3889, 0.8155], ["O", "2i", 0.2589, 0.2498, 0.593], ["O", "2i", 0.2704, 0.6559, 0.8815], ["O", "2i", 0.2889, 0.916, 0.8596], ["O", "2i", 0.3255, 0.3382, 0.375], ["O", "2i", 0.3382, 0.7233, 0.5567], ["O", "2i", 0.4144, 0.5348, 0.707], ["O", "2i", 0.447, 0.2099, 0.1888], ["O", "2i", 0.4845, 0.1664, 0.9382]], "relaxed_in": "r²SCAN", "starting_structure": "a calculated one from the Alexandria database"}, "values": {"refractive_index_at_long_wavelengths": 2.45, "electronic_permittivity": 6.13, "refractive_index_at_589_nm": 3.27, "refractive_index_at_589_nm_by_polarisation": {"at 32° from a": 2.11, "at 48° from c": 2.7, "at 9° from b": 5.0}, "birefringence_at_long_wavelengths": 0.924, "birefringence_at_589_nm": 2.893, "abbe_number": null, "onset_of_direct_absorption_at_1_per_μm_eV": 1.39, "onset_above_band_gap_eV": 0.39, "onset_of_direct_absorption_at_10_per_μm_eV": 2.11, "direct_absorption_at_589_nm_per_μm": 9.1, "efficiency_of_an_ideal_solar_cell_0.5_μm_thick_by_direct_absorption_percent": 21.0}, "ground_state": {"method": "r²SCAN", "program": "dft", "energy_above_hull_meV_per_atom": 89, "magnetic_order": "none"}, "notes_on_the_results": {"notes": ["Spin–orbit coupling takes much of HSE06's least direct gap, so this spectrum, which lacks it, may be far from the real one.", "Every transition is moved up by 0.38 eV, which makes the least direct gap 1.32 eV, as in HSE06. The band gap in HSE06 is 1.00 eV, and without phonons nothing is absorbed between the two.", "The transition across r²SCAN's least direct gap, at the zone-boundary point k = (0.5, 0, −0.5), is weak: its Kane energy 2|p|²/m is 0.21 eV, as a mean over polarisations. The first transition at that point whose mean Kane energy is 1 eV or more lies 1.84 eV higher.", "Some polarisation reaches 1 per μm at 1.33 eV, and at 1.59 eV all of them do, a spread of 0.26 eV. The first polarisation lies at 51° from c and the last at 25° from a, 88° apart.", "Up to 8 eV, the mean ε₂, smoothed by 0.1 eV, has 6 peaks, of which the lowest in energy and the most prominent are 2.0 at 1.7 eV, 6.2 at 2.3 eV, 6.7 at 2.9 eV and 5.0 at 4.4 eV.", "Light of 589 nm lies above the direct gap, so the index there is the real part of a complex one, which we haven't tested and which can change fast with the wavelength. The mean index doesn't rise from 656 nm to 486, where it is 2.67 and 2.47, so it has no Abbe number.", "The mean indices, the absorption, its onsets and the efficiency are from n and k averaged over the three principal polarisations, whose permittivities are the eigenvalues of the complex tensor. The electronic permittivity is the mean of those eigenvalues in the static limit, and so needn't be the mean index squared. At 589 nm the three polarisations have indices of 2.11, 2.69 and 5.00, and coefficients 4πk/λ of 1.3, 3.1 and 23 per μm. The onsets that are given for single polarisations are for linear ones, which needn't be these. Where the polarisations differ much, a real film or powder can be far from their mean, depending on its grains' size and orientation.", "Sunlight (AM1.5G) offers 48.0 mA/cm² above the band gap of 1.00 eV, of which a film 500 nm thick on a mirror, with no reflection at its front, absorbs 32.4 by direct transitions. With only the radiative loss of a perfect absorber with that gap, a film's efficiency would be 21.0%. With so indirect a gap a real film also absorbs with a phonon's help, as silicon does, and could be far more efficient.", "Spin–orbit coupling, which is left out, narrows the least direct gap by 0.82 eV, and may move the onsets by as much. The absorption at 589 nm could then be much stronger. A solar cell's efficiency could be far from this one.", "The remaining notes are on the crystal's structure and ground state.", "At its size, the gap in r²SCAN is typically 20 to 40% too narrow, by our tests, and can be under half the real one."]}, "run_times": {"this_property": ["HSE06 single point with band energies (44 atoms, 24 k-points, bands at 6 k-points): 54 s on 32 vCPUs (Intel Xeon).", "r²SCAN single point with independent-particle optics (44 atoms, 72 k-points, 36-point k-mesh for the optics, 263 bands, k·p interpolation between the k-points): 72 s on 16 vCPUs (Intel Xeon).", "r²SCAN single point with independent-particle optics (44 atoms, 72 k-points, 1 k-point for the optics, 56 empty bands): 57 s on 16 vCPUs (Intel Xeon).", "Together these used 63 vCPU-minutes."]}}